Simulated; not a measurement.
{"formula": "Cs2ZnGe3Te8", "space_group": "P2_12_12_1", "property": "relaxed structure and ground state", "method": {"name": "rev-vdW-DF2", "program": "VASP 6.6.1", "in_general": "The crystal is relaxed with density functional theory in VASP, a plane-wave PAW code, using rev-vdW-DF2, a nonlocal van der Waals functional, with spin. DFT starts from a learned potential's guess (PET-MAD or PET-OMat) where that lies near the starting structure, and from the starting structure too where the guess goes far. A few collinear magnetic orders are tried wherever a moment survives, and the relaxation keeps the starting symmetry unless such an order lowers it. All this is at 0 K, for perfectly ordered crystals, without zero-point energy, spin–orbit coupling or a Hubbard U. VASP gives the energies, forces and stresses, and our own optimiser moves the atoms and the cell, with the stress corrected for the finite cutoff.", "caveats": ["Spin–orbit coupling, which is left out, may narrow or close this gap. In our tests on 257 tellurides, pooled over methods from PBE and r²SCAN to hybrids and G₀W₀, it took 0.2 eV off the gap in the median, and up to 0.6."]}, "structure": {"cell": {"a": 8.183, "b": 13.067, "c": 18.866}, "sites": [["Cs", "4a", 0.2498, 0.11, 0.4509], ["Cs", "4a", 0.2314, 0.8194, 0.3488], ["Zn", "4a", 0.0144, 0.0019, 0.1562], ["Ge", "4a", 0.0016, 0.5103, 0.8489], ["Ge", "4a", 0.2276, 0.5746, 0.5195], ["Ge", "4a", 0.2471, 0.561, 0.1744], ["Te", "4a", 0.0078, 0.876, 0.544], ["Te", "4a", 0.0131, 0.8774, 0.7586], ["Te", "4a", 0.0274, 0.1203, 0.2718], ["Te", "4a", 0.0406, 0.1278, 0.0448], ["Te", "4a", 0.2355, 0.3734, 0.5411], ["Te", "4a", 0.2391, 0.374, 0.3416], ["Te", "4a", 0.244, 0.137, 0.6524], ["Te", "4a", 0.2631, 0.3605, 0.1538]], "relaxed_in": "rev-vdW-DF2", "starting_structure": "a measured one from the Crystallography Open Database", "before_relaxation": {"space_group": "P2_12_12_1", "cell": {"a": 8.134, "b": 13.114, "c": 18.826}, "sites": [["Cs", "4a", 0.2474, 0.1158, 0.4498], ["Cs", "4a", 0.2467, 0.8198, 0.3487], ["Zn", "4a", 0.0118, 0.0002, 0.1543], ["Ge", "4a", 0.004, 0.5141, 0.847], ["Ge", "4a", 0.2366, 0.57, 0.517], ["Ge", "4a", 0.2428, 0.5558, 0.1761], ["Te", "4a", 0.0087, 0.8841, 0.5472], ["Te", "4a", 0.0134, 0.8905, 0.7621], ["Te", "4a", 0.0201, 0.1203, 0.268], ["Te", "4a", 0.0296, 0.1245, 0.0426], ["Te", "4a", 0.2394, 0.3754, 0.5457], ["Te", "4a", 0.2402, 0.3736, 0.3427], ["Te", "4a", 0.2434, 0.1342, 0.6518], ["Te", "4a", 0.2457, 0.3614, 0.1473]]}}, "values": {"volume_Å3_per_atom": 36.02, "density_g_per_cm3": 5.17, "formation_energy_eV_per_atom": -0.392, "band_gap_eV": 0.35, "least_direct_gap_eV": 0.37, "magnetic_order": "none"}, "measured": ["Measured at an unlisted temperature: a = 8.134 Å, b = 13.114 Å and c = 18.826 Å (Morris et al., Chemistry of Materials, 2013; COD 4001808). The relaxed volume is 0.5% larger. In the measured cell, the relaxed fractional coordinates put every atom within 0.19 Å of its measured place."], "notes_on_the_results": {"notes": ["Relaxed Cs₂ZnGe₃Te₈: space group P2_12_12_1, 56 atoms in the primitive cell, 36.02 Å³ per atom, 5.17 g/cm³", "Neighbours: Cs1 has 9 Te at 3.82 to 4.22 Å. Cs2 has 10 Te at 3.75 to 4.51 Å and 1 Cs at 4.26 Å [1 more Te at 4.79 Å]. Zn has 4 Te (1 at 2.66 and 3 at 2.68 Å) [ZnTe₄ tetrahedron, angles 99 to 117°]. Ge1, Ge2 and Ge3 have 4 Te at 2.58 to 2.68 Å [GeTe₄ tetrahedron, angles 98 to 117°]. Te1 and Te5 have 2 Ge at 2.66 to 2.68 Å (80 to 99° apart) and 3 Cs at 3.84 to 4.22 Å. Te2 and Te8 have 2 Ge at 2.64 to 2.67 Å (80 to 97° apart) and 2 Cs at 4.01 to 4.17 Å. Te3 and Te4 have 1 Ge at 2.58 to 2.60 Å, 1 Zn at 2.68 Å (Ge–Te–Zn 96 to 98°) and 3 Cs at 3.84 to 4.51 Å. Te6 has 1 Ge at 2.61 Å, 1 Zn at 2.66 Å (Ge–Te–Zn 106°) and 1 Cs at 4.02 Å. Te7 has 1 Ge at 2.60 Å, 1 Zn at 2.68 Å (Ge–Te–Zn 98°) and 2 Cs at 3.75 and 3.82 Å. The shortest Ge–Ge distance is 3.43 Å and Zn–Ge 3.92 Å.", "Formation energy: −0.392 eV per atom, from bcc Cs (space group Im-3m), hcp Zn (space group P6_3/mmc), Ge (space group Fd-3m) and trigonal Te (space group P3_121).", "Magnetism: no moments survive from a start with parallel spins.", "Band gap (rev-vdW-DF2): 0.35 eV, indirect, from Γ to a point near k = (0, 0.32, 0). At their nearest, the two edges' k-points lie 0.15 Å⁻¹ apart. The least direct gap is 0.37 eV, at a point near k = (0, 0.17, 0). Spin–orbit coupling, which is left out, may narrow or close this gap. In our tests on 257 tellurides, pooled over methods from PBE and r²SCAN to hybrids and G₀W₀, it took 0.2 eV off the gap in the median, and up to 0.6. Here k is in the reciprocal axes of the conventional cell."]}, "run_times": {"this_calculation": ["The learned potential PET-MAD, first guess at the structure, which DFT may not use (56 atoms): 23 s on 4 vCPUs (AMD EPYC).", "VASP, rev-vdW-DF2 single point, 2 runs (56 atoms): 13 min (4 k-points, spin-polarised, light settings) and 29 min (16 k-points) on 32 vCPUs.", "The learned potential PET-OMat, finite-difference Hessian to precondition DFT's relaxation, 2 runs (56 atoms): 21 to 23 s each on 4 vCPUs (AMD EPYC).", "VASP, rev-vdW-DF2 relaxation, 2 runs (56 atoms): 71 min (12 k-points, 4 steps) and 1.8 h (6 k-points, 10 steps) on 32 vCPUs (AMD EPYC).", "VASP, rev-vdW-DF2 single point with band energies (56 atoms, 12 k-points, bands at 50 k-points): 2.1 h on 32 vCPUs (AMD EPYC).", "Together these used 185 vCPU-hours."]}}